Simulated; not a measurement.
{"material": "perovskite SrHfO₃ with 1 Mg for Hf and 1 W for Hf in 8 formula units, in the lowest arrangement found, stress-free", "wanted": "its permittivity, soft modes and gap, as a capacitor's dielectric", "series": ["perovskite SrMO₃ with 1 Mg for M and 1 W for M in 8 formula units, in the lowest arrangement found, stress-free: M changes", "perovskite SrHfO₃ with 1 Mg for Hf in 8 formula units, made neutral, in the lowest arrangement found, stress-free: what makes it neutral changes", "perovskite AHfO₃ with 1 Mg for Hf and 1 W for Hf in 8 formula units, in the lowest arrangement found, stress-free: A changes"], "method": "Plane-wave PAW DFT in VASP 6.6.1 (a patched build, r10), at 0 K and without spin, in a neutral periodic cell, Sr₈Hf₆MgWO₂₄. It has a cutoff of 600 eV, mostly the GW potentials, a correction for Pulay stress, and 8 k-points, moved a quarter of a step off Γ. The learned potential PET-MAD relaxed all 3 distinct arrangements of the added and missing atoms. It then searched for distortions from 40 shaken starts, and PBEsol relaxed its lowest 3 minima and went on from the lowest. As the cell repeats, its added W and Mg atoms form endless rows of sites under 4 Å apart. Each functional relaxed the atoms and the lattice itself, and went on downhill wherever a vibration at Γ was unstable, alone or with a strain, whose stiffness was taken from the learned potential. So only distortions with this cell's period were tried. Force constants are by central differences: along all 117 directions in PBEsol, and along the soft and polar ones (19 in r²SCAN+rVV10 and 22 in the LDA) in the others, with PBEsol's between the rest. Optical permittivities and Born charges are by perturbation theory, which VASP doesn't have for meta-GGAs. So each permittivity that is labelled r²SCAN+rVV10 has that functional's structure and forces, but PBEsol's optical part and Born charges on that structure. For fields of 1 MV/cm, the atoms are relaxed at fixed strain under the field's forces on their zero-field Born charges, with the symmetry that the field leaves. Gaps are on a finer mesh through Γ. A hybrid's is for the r²SCAN+rVV10 structure, as PBEsol's gap there plus the hybrid's change from it on a coarse mesh. The dielectric-dependent hybrid is PBE0 with its share of exact exchange set to 1 over PBEsol's mean optical permittivity there.", "definitions": "Permittivities are relative and at fixed strain, for one domain with classical ions at 0 K, and have no part from moving walls, hopping defects or carriers. a, b and c are the conventional axes of the ideal perovskite structure, as this cell deforms them. Where it shears them, values along a, b and c are along the three perpendicular directions that lie nearest to them. A mean is a third of the trace. A numerical range is for every force constant being 0.1 eV/Å² stiffer or softer, and a permittivity is given as over a value where a direction that carries a dipole is too flat to resolve. The permittivity between two fields is the change in electric displacement over the change in field, each applied to the relaxed cell. An axis's soft mode is the lowest transverse vibration that gives at least a tenth of the ions' permittivity along it, or else the one that gives most. Where several give about a tenth, a slight change in the forces can change which that is. A negative frequency is an imaginary one. A polar distortion is one that allows a polarisation which the ions on their ideal sites wouldn't, and may be only a dopant's off-centring. Shifts are from the nearest ideal sites, less the anions' mean shift. Their polarisation has no part from the electrons, and includes that of the atoms that move around a dopant or vacancy, which isn't ferroelectricity. Space groups hold within 0.012 Å, and coordinations are Hoppe's effective ones. A cell's framework is the bonds of the cations on Hf's sites, up to 1.3 times each one's mean length. The cell counts as its phase while it keeps most of the ideal framework's bonds, gains few others, and keeps roughly its shape, so it may be tilted, distorted, or rebuilt around a dopant.", "known_errors": ["Against measurements, where the first method is judged by marks that were set beforehand. In these checks alone, a cell with any polar distortion counts as having a 1/ε of 0, since none of the measured crystals is ferroelectric.", "1/ε of zirconates, hafnates, scandates and like perovskites at room temperature, in r²SCAN+rVV10, PBEsol and the LDA: 22 values are off by a mean 10%, 13% and 11%, or with signs −2.5%, −8% and −2.3% (mark 20%). That passes.", "1/ε between undoped oxides or their axes, in r²SCAN+rVV10, PBEsol and the LDA: 20 changes are off by 23%, 24% and 26% of their mean size (mark 50%); the sign is right in 20, 20 and 20 of 20 (mark 80%). That passes. Scored again afterwards, with each polar cell's own permittivity: 20 changes are off by 24%, 26% and 26% of their mean size; the sign is right in 20, 19 and 20 of 20.", "1/ε with doping or alloying, in rutile, perovskites and MgO, where Al in rutile has only a sign, in r²SCAN+rVV10, PBEsol and the LDA: 7 changes are off by 132%, 122% and 136% of their mean size (mark 50%); the sign is right in 8, 5 and 7 of 10 (mark 80%). That misses. Scored again afterwards, with each polar cell's own permittivity: 7 changes are off by 62%, 72% and 63% of their mean size; the sign is right in 8, 6 and 7 of 10.", "The permittivity in a field has no check against measurements for such oxides.", "Undoped oxides' soft modes at room temperature, in r²SCAN+rVV10, PBEsol and the LDA: 11 values are off by a mean 17%, 27% and 15%, or with signs −14%, −27% and −9% (mark 15%). That misses.", "Undoped oxides' lattice constants at room temperature, in r²SCAN+rVV10, PBEsol and the LDA: 12 values are off by a mean 0.2%, 0.3% and 1.2%, or with signs −0.2%, −0.3% and −1.2% (mark 0.5%). That passes.", "Undoped oxides' optical permittivity, which for the first method is PBEsol's on its structure, in r²SCAN+rVV10, PBEsol and the LDA: 7 values are off by a mean 15%, 16% and 15%, or with signs 15%, 16% and 15% (mark 10%). That misses.", "Undoped oxides' gaps, mostly optical ones, in HSE06, the dielectric-dependent hybrid, r²SCAN+rVV10, PBEsol and the LDA: 18 values are off by a mean 8%, 6%, 29%, 42% and 40%, or with signs −2.6%, 3.0%, −29%, −42% and −40% (mark 10%); 11 changes are off by 38%, 20%, 38%, 48% and 43% of their mean size (mark 50%); the sign is right in 10, 11, 10, 9 and 10 of 11 (mark 80%). That passes.", "A ferroelectric cell's permittivity is that of one frozen domain. So a dopant or strain that makes it more polar can lower it here, and yet raise it at room temperature, by bringing the Curie point nearer. No such permittivity has a check against measurements.", "A finer k-mesh moved a soft mode's force constant by up to 0.1 eV/Å² in rutile, anatase and SrTiO₃, which is about 3% of a permittivity of 100, and 30% of one of 1,000. Equivalent axes can differ by as much. Four cases were repeated whole on finer meshes, which moved their gaps by under 1%.", "In the first 63 repeats in Quantum ESPRESSO, with other potentials, PBEsol's 1/ε differed by a median 3%. Soft crystals differed more: KTaO₃'s permittivity was about 330 here and 2,500 there, and BaO's 109 and 75.", "A doped cell is one arrangement, and not an average over them. So the arrangement, and the cell's shape, can decide the sign of a change, and of a trend with the share.", "The learned potential slightly favours polar forms. Of the first 135 cells that were searched again from another seed, two ended lower, by 1 and 4 meV per formula unit. "], "static_permittivity_along_a_b_c": {"r²SCAN+rVV10": [36.8, 28.3, 38.8], "PBEsol": [40.5, 31.0, 42.6], "LDA": [34.3, 28.9, 36.4]}, "mean_static_permittivity": {"r²SCAN+rVV10": 34.6, "PBEsol": 38.0, "LDA": 33.2}, "principal_static_permittivities": {"r²SCAN+rVV10": [27.2, 33.5, 43.3], "PBEsol": [29.8, 37.7, 46.6], "LDA": [27.6, 32.3, 39.7]}, "optical_permittivity_along_a_b_c": {"PBEsol on the r²SCAN+rVV10 structure": [4.55, 4.51, 4.53], "PBEsol": [4.55, 4.51, 4.53], "LDA": [4.58, 4.54, 4.56]}, "along c (the most polarisable axis in PBEsol)": {"static_permittivity's_numerical_range": {"r²SCAN+rVV10": [37.5, 40.3], "PBEsol": [41.0, 44.4], "LDA": [35.3, 37.7]}, "permittivity_between_fields_of_±1_MV_per_cm": {"r²SCAN+rVV10": 38.4, "PBEsol": 41.4, "LDA": 36.0}, "polarisation_gained_in_each_field_uC_per_cm2": {"r²SCAN+rVV10": [3.31, 3.31], "PBEsol": [3.58, 3.58], "LDA": [3.1, 3.1]}, "energy_stored_in_each_field_J_per_cm3": {"r²SCAN+rVV10": [1.64, 1.64], "PBEsol": [1.76, 1.76], "LDA": [1.54, 1.54]}}, "soft_mode_along_a_b_c_per_cm": {"r²SCAN+rVV10": [77, 136, 82], "PBEsol": [74, 129, 75], "LDA": [174, 136, 144]}, "its_share_of_the_ions'_permittivity": {"r²SCAN+rVV10": [0.12, 0.17, 0.12], "PBEsol": [0.11, 0.18, 0.17], "LDA": [0.17, 0.18, 0.14]}, "the_cell's_lowest_and_highest_optical_vibration_per_cm": {"PBEsol": [65, 831]}, "gap_eV": {"r²SCAN+rVV10": 2.55, "PBEsol": 2.25, "LDA": 2.19, "HSE06": 3.57, "dielectric-dependent hybrid": 4.09}, "dielectric-dependent_hybrid's_share_of_exact_exchange": 0.221, "space_group": {"r²SCAN+rVV10": "P-1", "PBEsol": "P-1", "LDA": "P-1"}, "a_b_c_A": {"r²SCAN+rVV10": [4.048, 4.054, 4.045], "PBEsol": [4.046, 4.053, 4.043], "LDA": [4.011, 4.015, 4.007]}, "angles_deg": {"r²SCAN+rVV10": [90.0, 90.1, 90.1], "PBEsol": [90.0, 90.3, 90.1], "LDA": [90.0, 90.3, 90.1]}, "volume_per_formula_unit_A3": {"r²SCAN+rVV10": 66.39, "PBEsol": 66.29, "LDA": 64.52}, "mean_polar_shift_of_Hf_along_a_b_c_A": {"r²SCAN+rVV10": [0.0, 0.0, 0.0], "PBEsol": [0.0, 0.0, 0.0], "LDA": [0.0, 0.0, 0.0]}, "mean_angle_at_the_anions_that_join_octahedra_deg": {"r²SCAN+rVV10": 159.6, "PBEsol": 158.1, "LDA": 157.3}, "what_explains_them_in_r²SCAN+rVV10": {"by_element": {"Sr": {"mean_bond_A": 2.698, "shortest_bond_A": 2.487, "coordination": 8.6, "largest_shift_A": 0.22, "mean_PBEsol_born_charge_along_a_b_c_e": [2.55, 2.52, 2.54]}, "Hf": {"mean_bond_A": 2.072, "shortest_bond_A": 2.042, "coordination": 6.0, "largest_shift_A": 0.0, "mean_PBEsol_born_charge_along_a_b_c_e": [5.69, 5.74, 5.69]}, "W": {"mean_bond_A": 1.925, "shortest_bond_A": 1.885, "coordination": 5.9, "largest_shift_A": 0.0, "mean_PBEsol_born_charge_along_a_b_c_e": [8.14, 6.48, 8.03]}, "Mg": {"mean_bond_A": 2.078, "shortest_bond_A": 2.041, "coordination": 5.8, "largest_shift_A": 0.0, "mean_PBEsol_born_charge_along_a_b_c_e": [2.38, 2.74, 2.37]}, "O": {"largest_shift_A": 0.48, "mean_PBEsol_born_charge_along_a_b_c_e": [-2.71, -2.66, -2.7]}}, "framework's_bonds": {"ideal": 48, "lost": 0, "new": 0}, "valence_edge": {"over_the_mean_potential_at_the_oxygen_cores_eV": 122.01, "elements'_shares": {"O": 0.93, "Sr": 0.05}}, "conduction_edge": {"over_the_mean_potential_at_the_oxygen_cores_eV": 124.56, "elements'_shares": {"W": 0.63, "O": 0.21, "Hf": 0.15}}}, "changes": {"from": "perovskite SrHfO₃, stress-free", "1000 over the mean static permittivity": {"r²SCAN+rVV10": -7.5, "PBEsol": -7.0, "LDA": -5.9, "methods_agree_on_the_sign": "yes"}, "the permittivity between fields of ±1 MV/cm along the most polarisable axis": {"r²SCAN+rVV10": 10.3, "PBEsol": 10.0, "LDA": 6.8, "methods_agree_on_the_sign": "yes"}, "the gap, in eV": {"r²SCAN+rVV10": -2.23, "PBEsol": -1.93, "LDA": -1.95, "HSE06": -2.29, "dielectric-dependent hybrid": -2.3, "methods_agree_on_the_sign": "yes"}}, "r²SCAN+rVV10_structure": {"cell_A": [[8.096, -0.004, -0.007], [-0.004, 8.108, 0.002], [-0.007, 0.002, 8.09]], "fractional_positions": {"Sr": "0.9900 0.9880 0.0034; 0.0015 0.9839 0.5177; 0.0175 0.5153 0.9856; 0.0140 0.5117 0.4921; 0.4860 0.9883 0.0079; 0.4825 0.9847 0.5144; 0.4985 0.5161 0.9823; 0.5100 0.5120 0.4966", "Hf": "0.2500 0.2500 0.2500; 0.2500 0.7500 0.2500; 0.7500 0.2500 0.2500; 0.7500 0.2500 0.7500; 0.7500 0.7500 0.2500; 0.7500 0.7500 0.7500", "W": "0.2500 0.2500 0.7500", "Mg": "0.2500 0.7500 0.7500", "O": "0.2780 0.2756 0.9879; 0.0021 0.2953 0.2198; 0.2127 0.0028 0.2189; 0.2220 0.2244 0.5121; 0.0119 0.2266 0.7777; 0.2739 0.0197 0.7708; 0.2745 0.7249 0.9999; 0.9992 0.7075 0.2245; 0.2873 0.4972 0.2811; 0.2255 0.7751 0.5001; 0.0001 0.7728 0.7741; 0.2261 0.4803 0.7292; 0.7225 0.2033 0.9979; 0.4979 0.2047 0.2802; 0.7997 0.0002 0.2832; 0.7775 0.2967 0.5021; 0.4881 0.2734 0.7223; 0.7330 0.0028 0.7028; 0.7252 0.7926 0.0008; 0.5008 0.7925 0.2755; 0.7003 0.4998 0.2168; 0.7748 0.7074 0.4992; 0.4999 0.7272 0.7259; 0.7670 0.4972 0.7972"}}, "run_times": ["a search with the learned potential PET-MAD (40 atoms): 274 s on 16 vCPUs (AMD EPYC).", "PBEsol relaxation in VASP, 4 runs (40 atoms): 340 to 647 s each on 32 vCPUs (AMD EPYC, Intel Xeon).", "PBEsol forces on displaced atoms in VASP, 8 runs (40 atoms): 983 to 2,087 s each on 32 vCPUs (AMD EPYC, Intel Xeon).", "r²SCAN+rVV10 relaxation in VASP (40 atoms): 1,167 s on 32 vCPUs (AMD EPYC).", "PBEsol permittivity and Born charges by perturbation theory in VASP, 2 runs (40 atoms): 1,018 to 1,328 s each on 32 vCPUs (AMD EPYC, Intel Xeon).", "r²SCAN+rVV10 forces on displaced atoms in VASP, 5 runs (40 atoms): 843 to 1,324 s each on 32 vCPUs (AMD EPYC, Intel Xeon).", "r²SCAN+rVV10 relaxation under constant forces in VASP, 2 runs (40 atoms): 1,246 to 1,554 s each on 32 vCPUs (AMD EPYC, Intel Xeon).", "r²SCAN+rVV10 levels on a fine mesh in VASP (40 atoms): 727 s on 32 vCPUs (AMD EPYC).", "PBEsol relaxation under constant forces in VASP (40 atoms): 268 s on 32 vCPUs (AMD EPYC).", "PBEsol levels on a fine mesh in VASP, 2 runs (40 atoms): 472 to 556 s each on 32 vCPUs (AMD EPYC, Intel Xeon).", "LDA relaxation in VASP (40 atoms): 754 s on 32 vCPUs (AMD EPYC).", "LDA forces on displaced atoms in VASP, 4 runs (40 atoms): 242 to 1,338 s each on 32 vCPUs (AMD EPYC, Intel Xeon).", "LDA permittivity and Born charges by perturbation theory in VASP (40 atoms): 982 s on 32 vCPUs (AMD EPYC).", "LDA relaxation under constant forces in VASP (40 atoms): 290 s on 32 vCPUs (AMD EPYC).", "LDA levels on a fine mesh in VASP (40 atoms): 637 s on 32 vCPUs (AMD EPYC).", "HSE06 single point in VASP (40 atoms): 1,147 s on 32 vCPUs (AMD EPYC).", "dielectric-dependent hybrid single point in VASP (40 atoms): 1,151 s on 32 vCPUs (Intel Xeon)."]}